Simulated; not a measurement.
{"formula": "Sr(AsF6)2", "space_group": "Pm-3m", "property": "refractive index and optical absorption", "method": {"name": "r²SCAN by independent particles, moved to HSE06's gap, without excitons, local fields, phonons or spin–orbit coupling", "program": "dft", "known_error": "In our tests on 54 crystals with direct gaps over 1.2 eV, it missed the refractive index measured below the gap by 3% on average, while Abbe numbers were about a quarter too high, and absorption near the edge was often only half the measured."}, "notes": ["The onsets rest on HSE06's gap, which is too narrow in such halides, and leave out excitons, which lower a real edge and so take back part of that error. In our tests on five, that gap lay from 1.5 eV under the measured edge of absorption to 0.3 above it.", "The remaining notes are on the crystal's structure and ground state.", "The gap of a halide in r²SCAN is typically 25 to 35% too narrow, by our tests."], "structure": {"cell": {"a": 9.844}, "sites": [["Sr", "1a", 0, 0, 0], ["Sr", "3d", 0.5, 0, 0], ["As", "8g", 0.2521, 0.2521, 0.2521], ["F", "24m", 0.1288, 0.1288, 0.3034], ["F", "24m", 0.3639, 0.3639, 0.184]], "relaxed_in": "r²SCAN", "starting_structure": "a calculated one from the Materials Project"}, "values": {"refractive_index_at_long_wavelengths": 1.38, "electronic_permittivity": 1.89, "refractive_index_at_589_nm": 1.38, "abbe_number": 94, "onset_of_direct_absorption_at_1_per_μm_eV": 8.1, "onset_above_band_gap_eV": 0.84, "onset_of_direct_absorption_at_10_per_μm_eV": 8.81, "direct_absorption_at_589_nm_per_μm": 0, "efficiency_of_an_ideal_solar_cell_0.5_μm_thick_by_direct_absorption_percent": 0.0}, "ground_state": {"method": "r²SCAN", "program": "dft", "energy_above_hull_meV_per_atom": 93, "magnetic_order": "none"}, "notes_on_the_results": {"notes": ["Every transition is moved up by 1.48 eV, which makes the least direct gap 7.26 eV, as in HSE06. That is also its band gap.", "The transition across r²SCAN's least direct gap, at Γ, is forbidden or nearly so: its Kane energy 2|p|²/m is under 0.01 eV. The first transition at that point whose mean Kane energy is 1 eV or more lies 0.85 eV higher.", "Direct absorption that is under 1 per μm, but can still matter in a thick piece, begins at the least direct gap of 7.26 eV.", "Up to 14 eV, the mean ε₂, smoothed by 0.1 eV, has peaks of 1.2 at 9.2 eV, 0.76 at 10.2 eV and 2.5 at 13.3 eV.", "The remaining notes are on the crystal's structure and ground state.", "The crystal lies 93 meV per atom above another structure of this formula, one built by analogy with a form of MnAs₂F₁₂, in space group I-42d."]}, "run_times": {"this_property": ["HSE06 single point (60 atoms, 2×2×2 k-mesh): 20 s on 32 vCPUs (Intel Xeon).", "r²SCAN single point with independent-particle optics (60 atoms, 3×3×3 k-mesh, 477 bands, k·p interpolation between the k-points): 52 s on 16 vCPUs (AMD EPYC).", "r²SCAN single point with independent-particle optics (60 atoms, 3×3×3 k-mesh, 1 k-point for the optics, 151 empty bands): 17 s on 16 vCPUs (AMD EPYC).", "Together these used 29 vCPU-minutes."]}}